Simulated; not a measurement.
{"formula": "YMgSc4Se8", "space_group": "R3m", "property": "Bader charges", "method": {"name": "r²SCAN+rVV10, with Bader's analysis of the density", "program": "our DFT code", "known_error": "In our tests on over 100 crystals, our DFT code's and VASP's mean charges of an element differed by 0.01 e in the median, and by about 0.3 e at most, in perchlorates, where our DFT code's match a calculation with all the electrons."}, "notes": ["Sites are numbered by element in the order of the structure's list, and are given only where an element's atoms differ by 0.05 e or more.", "A Bader charge is not an oxidation state: in a salt it's usually smaller, and in an alloy it also counts how the atoms share the space.", "Our own script averages the atoms' charges, and gives any maximum of the density on a bond between two like atoms of a non-metal or metalloid to those atoms.", "Electrons between the atoms, as in an electride, count as an atom's unless the density has a maximum there."], "structure": {"cell": {"a": 7.923, "c": 19.74}, "sites": [["Y", "3a", 0, 0, 0], ["Mg", "3a", 0, 0, 0.3722], ["Sc", "3a", 0, 0, 0.6261], ["Sc", "9b", 0.1701, 0.8299, 0.8311], ["Se", "3a", 0, 0, 0.2418], ["Se", "3a", 0, 0, 0.7573], ["Se", "9b", 0.1613, 0.8387, 0.0877], ["Se", "9b", 0.1722, 0.8278, 0.5756]], "relaxed_in": "r²SCAN+rVV10", "starting_structure": "a calculated one from the Alexandria database"}, "values": {"mean_charges_e": {"Y": 1.94, "Mg": 1.65, "Sc": 1.78, "Se": -1.34}, "charges_of_unlike_sites_e": {"Se1": -1.37, "Se2": -1.3, "Se3": -1.38, "Se4": -1.3}, "mean_basin_volumes_Å3": {"Y": 15.0, "Mg": 7.0, "Sc": 11.6, "Se": 36.2}}, "ground_state": {"method": "r²SCAN+rVV10", "program": "our DFT code", "energy_above_hull_meV_per_atom": 85, "magnetic_order": "none"}, "notes_on_the_results": {"notes": ["The remaining notes are on the crystal's structure and ground state.", "The ground state's Fermi level lies about 0.4 eV above a gap of about 1.9 eV, with 1 electron between them for every 14 atoms."]}, "run_times": {"this_property": ["Our DFT code, r²SCAN+rVV10 single point with Bader charges (14 atoms, 320 k-points): 14 s on 16 vCPUs (AMD EPYC)."]}}